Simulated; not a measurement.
{"film": "amorphous In–Ga–Zn oxide (In:Ga:Zn = 1:1:4)", "defect": "an oxygen vacancy", "method": "Plane-wave PAW DFT in VASP 6.6.1, with the potentials In_d, Ga_d_GW, Zn, O and H, at 450 eV, in a periodic amorphous cell of about 72 metal atoms, made self-consistent at the one k-point (¼, ¼, ¼). Each run begins with a rough one in PBEsol, which in a charged cell gives a BRMIX warning, as it starts from neutral atoms. Every run is a single point at a structure that r²SCAN relaxed in our DFT code, in a cell that a learned potential had quenched. A defect's structure is a minimum from a search about one site. It needn't be the lowest there, nor its charge the stable one. The cell has one defect for about 100 O, and a uniform background cancels any charge. Its O are matched to the perfect film's by the least movement, which also names any vacant site, and a distance from the defect is from the nearest of that site and its H. r²SCAN and LAK are meta-GGAs, and HSE06 is a screened hybrid. A shift is a core electron's binding energy, as XPS sees it, less its element's mean in the perfect cell. An initial-state shift has no hole, and is that of the depth of r²SCAN's 1s level, for the metals too. A shift with the hole comes from the cost in total energy of taking an electron from one atom's O 1s, In 3d, Ga 2p or Zn 2p shell and out of the cell, while the valence electrons relax, without spin, and the atoms and the other core electrons are held. That cost less the 1s level's depth is set against its mean over eight O, or two atoms of that metal, drawn at random from the perfect cell, and the difference is added to the initial-state shift. A defect's cell is aligned with the perfect one on the levels of the half of the atoms that lie furthest from the defect. The atoms described are any hydroxyl's O, the nearest metal to any H on metal and, where electrons are trapped, the nearby metal or pair of metals whose spheres gain most s electrons in r²SCAN. Beside an H, those must also match the metals that hold the electrons in our DFT code. If that leaves no O or no metal, the most changed one is added, which is that within 4 Å whose 1s level the defect moves most, up or down. In, Ga and Zn count as bonded to O within 2.65, 2.35 and 2.5 Å, and to H within 2.45, 2.2 and 2.25, and H to O within 1.3.", "film's_making": "The film is modelled by 6 cubic, periodic and stoichiometric cells of 156 atoms, with no surface and no hydrogen of their own. A learned potential cooled each from a melt, at 10 K/ps from 1,900 to 700 K, at no pressure. 2 more of this film's cells were dropped for beginning to crystallise. r²SCAN relaxed the cells to zero pressure, though a cube keeps a shear stress of about 1 GPa, and aged them: it put a vacancy (neutral, and +2) or a proton at each O, or a hydride beside each metal atom, relaxed, undid that and relaxed again, and kept any form that was over 0.04 eV lower with no O–O or metal–metal bond. A wider search can still find lower ones. A sputtered or ALD film isn't made so, and its structure may differ.", "known_errors": "An initial-state shift can have the wrong sign beside a defect: in our first 450 or so defects, r²SCAN's hole added 0.4 to 1.0 eV at a hydroxyl, and took 0.3 to 1.0 eV from a metal with trapped electrons, 0.2 ± 0.1 from a hydride's metal and 0.1 ± 0.2 from an O beside a vacancy. Beside a charged defect that was alone, with no free carriers, the shifts would be roughly 0.2 eV higher for each positive charge and lower for each negative one, which can be 100% of them, and that isn't added. The few drawn atoms leave the zero of the shifts with a hole unsure by about 0.04 eV, or 8% of a shift of 0.5 eV. In five defects' cells, a cutoff of 600 eV or four k-points moved r²SCAN's shifts by at most 0.01 eV, or 2% of their mean size. Between gases, such shifts were within about 5% of those of PySCF with all electrons, though each metal had only two or three gases. No larger cell was tried, and no second code has repeated a film.", "lab_check": "Against hydroxyls' measured O 1s shifts in eight crystalline hydroxides and oxyhydroxides, r²SCAN's were 14% (0.16 eV) off on average, mostly too small, which passes our bar of 25%. LAK's and HSE06's were 12% off. In amorphous InGaZnO₄, ZnGa₂O₄ and ZnAl₂O₄, seven separations of O 1s from a metal's line, less the same in that metal's own oxide, were 92% (0.23 eV) off in r²SCAN, which misses that bar, though the sources themselves scatter by 0.1 to 0.3 eV. The shifts of metal–metal bonds in GaSe and InSe had the right sign and were 33% too small, but are too few for a test. No shift at a vacancy or a hydride was checked.", "series": "XPS shifts: oxygen vacancies in amorphous In–Ga–Zn oxide (In:Ga:Zn = 1:1:4)", "cell": {"name": "cell 3, site 145", "atoms_with_no_defect": "In12 Ga12 Zn48 O84", "side_Å": 12.46, "film's_density_g/cm³": 5.7}, "charge": "+2", "metals_about_the_vacant_site_in_the_perfect_film": "Ga2Zn", "atoms_within_4_Å_of_the_defect_or_described_below,_by_their_numbers_in_this_cell,_xyz_in_Å": "the vacant site: 0.00 0.00 0.00; O 143: -0.45 1.91 -1.23; Zn 69: -1.41 0.50 -2.14; O 116: 0.18 -2.51 -0.94; Ga 12: 1.32 -2.62 0.47; O 86: 2.64 -1.40 0.43; O 133: -0.49 2.50 1.65; Ga 18: 1.31 2.24 1.66; Zn 63: 0.91 -1.60 -2.47; In 10: 1.60 2.06 -1.74; O 112: 1.68 0.69 2.59; O 77: 0.26 -2.44 2.03; Ga 17: -1.29 2.95 0.04; O 106: 2.11 -0.01 -2.56; O 117: 2.29 2.51 0.18; O 74: -3.10 -0.28 -1.46; Zn 48: 0.90 -0.98 3.23; O 140: -0.52 -0.56 -3.47; Zn 55: -1.68 -2.75 1.61; Zn 68: 3.41 -0.64 -1.13; O 90: -3.02 -1.31 1.77; Zn 27: 3.22 -0.45 1.99", "about_this_form": ["The film doesn't go back once this defect is undone, so its changes include a lasting rearrangement."], "atoms": [{"line": "O 1s of atom 116", "is": "the most changed O within 4 Å", "neighbours_(and_how_many_O_each_metal_has)": "Ga at 1.82 Å (4 O), Zn at 1.92 Å (4 O), In at 2.15 Å (4 O)", "from_the_defect_Å": 2.68, "in_the_perfect_film": "Ga at 1.84 Å (4 O), Zn at 1.94 Å (4 O), Zn at 2.00 Å (4 O), In at 2.41 Å (5 O)", "moved_from_there_Å": 0.24, "initial-state_shift_in_r²SCAN_eV": 0.15, "of_which_the_change_from_the_perfect_film_eV": -0.33, "shift_with_the_hole_eV": {"r²SCAN": 0.21, "LAK": 0.23, "HSE06": 0.24}}, {"line": "Ga 2p of atom 18", "is": "the most changed metal within 4 Å", "neighbours": "O at 1.80, 1.82, 1.85 and 1.94 Å; nearest metal Zn at 2.67 Å", "from_the_defect_Å": 3.08, "in_the_perfect_film": "O at 1.83, 1.85, 1.86 and 1.87 Å; nearest metal Ga at 2.99 Å", "moved_from_there_Å": 1.2, "initial-state_shift_in_r²SCAN_eV": 0.18, "of_which_the_change_from_the_perfect_film_eV": 0.24, "shift_with_the_hole_eV": {"r²SCAN": 0.17, "LAK": 0.14, "HSE06": 0.17}}], "other_atoms_within_4_Å": {"columns": "the atom (and its neighbours), its distance from the defect in Å, its initial-state shift in r²SCAN, and the change in that from the perfect film, in eV", "rows": ["O 143 (InGaZn, was InGaZn2) 2.32 0.14 -0.03", "Zn 69 (4 O) 2.61 0.09 -0.04", "Ga 12 (4 O) 2.97 0.06 -0.01", "O 86 (GaZn2) 3.02 0.07 0.04", "O 133 (Ga2Zn) 3.03 0.36 0.13", "Zn 63 (4 O) 3.08 0.11 -0.10", "In 10 (6 O, was 5 O) 3.14 -0.17 0.12", "O 112 (GaZn3) 3.16 0.21 -0.05", "O 77 (InGaZn2) 3.19 0.80 0.05", "Ga 17 (4 O) 3.22 0.04 -0.04", "O 106 (InZn4, was Zn4) 3.32 0.25 0.24", "O 117 (InGaZn) 3.40 -0.08 0.13", "O 74 (InGaZn2) 3.44 0.36 -0.18", "Zn 48 (4 O) 3.49 0.48 -0.03", "O 140 (Zn4) 3.55 -0.31 0.04", "Zn 55 (4 O) 3.60 0.44 -0.07", "Zn 68 (4 O) 3.64 -0.31 -0.13", "O 90 (Zn4) 3.74 0.25 -0.02", "Zn 27 (4 O) 3.81 -0.24 -0.14"]}, "initial-state_shifts_in_r²SCAN_of_the_cell's_83_O": {"mean_change_from_the_perfect_film_of_the_11_within_4_Å_eV": 0.0, "greatest_eV": {"here": 0.83, "at_the_same_sites_in_the_perfect_film": 0.78}, "number_over_+0.8_eV": {"here": 2, "at_the_same_sites_in_the_perfect_film": 0}}, "rough_addition_to_the_shifts_beside_the_defect_if_it_were_alone,_with_no_background_or_free_carriers,_as_a_point_charge_in_the_film's_calculated_static_permittivity_eV": 0.44, "mean_seconds_for_one_hole_on_16_vCPUs,_with_the_last_two_starting_from_r²SCAN's_orbitals": {"the start in PBEsol": 198, "r²SCAN": 387, "LAK": 324, "HSE06": 2110}, "run_times": ["r²SCAN ground state, with core levels and field gradients, in VASP, 2 runs (155 to 156 atoms): 394 to 456 s each on 16 vCPUs (AMD EPYC).", "single points with a core hole in r²SCAN, then LAK, then HSE06, in VASP, 2 runs (155 atoms): 2,918 to 3,122 s each on 16 vCPUs (Intel Xeon).", "LAK ground state, with core levels and field gradients, in VASP (155 atoms): 1,006 s on 16 vCPUs (AMD EPYC).", "HSE06 ground state, with core levels and field gradients, in VASP (155 atoms): 3,397 s on 16 vCPUs (Intel Xeon)."]}